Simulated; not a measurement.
{"formula": "CsTlCuCl6", "space_group": "C2", "property": "Bader charges", "method": {"name": "r²SCAN+U+rVV10 (U = 3 eV on Cu), with Bader's analysis of the density", "program": "our DFT code", "known_error": "In our tests on over 100 crystals, our DFT code's and VASP's mean charges of an element differed by 0.01 e in the median, and by about 0.3 e at most, in perchlorates, where our DFT code's match a calculation with all the electrons."}, "notes": ["A Bader charge is not an oxidation state: in a salt it's usually smaller, and in an alloy it also counts how the atoms share the space.", "Our own script averages the atoms' charges, and gives any maximum of the density on a bond between two like atoms of a non-metal or metalloid to those atoms.", "The values leave out spin–orbit coupling.", "The remaining notes are on the crystal's structure and ground state.", "In our tests on five chlorides and bromides, the gap in r²SCAN with a U was up to 1.5 eV too narrow.", "r²SCAN+U+rVV10 can choose the wrong magnetic order, or give one to a crystal that really has none.", "Where Cu is beyond divalent, the gap and the moments can be false: r²SCAN with a U gave both to LaCuO₃, whose films are paramagnetic metals (Wang et al., arXiv:2504.07369, 2025)."], "caution": "The crystal's structure or ground state is in some doubt; see the notes after the results.", "values": {"mean_charges_e": {"Cs": 0.9, "Tl": 1.4, "Cu": 1.03, "Cl": -0.56}, "mean_basin_volumes_Å3": {"Cs": 38.8, "Tl": 17.9, "Cu": 11.1, "Cl": 31.4}}, "structure": {"cell": {"a": 6.882, "b": 10.686, "c": 7.759, "beta": 96.04}, "sites": [["Cs", "2a", 0, 0, 0], ["Tl", "2b", 0, 0.3554, 0.5], ["Cu", "2b", 0, 0.7056, 0.5], ["Cl", "4c", 0.1311, 0.5531, 0.6836], ["Cl", "4c", 0.1898, 0.2205, 0.7227], ["Cl", "4c", 0.1779, 0.8543, 0.6626]], "relaxed_in": "r²SCAN+U+rVV10 (U = 3 eV on Cu)", "starting_structure": "a calculated one from the Alexandria database"}, "ground_state": {"method": "r²SCAN+U+rVV10", "program": "our DFT code", "energy_above_hull_meV_per_atom": 51, "magnetic_order": "ferromagnetic", "kind_of_order_is_decided_in_this_method": false}, "notes_on_the_results": {"notes": ["The basins leave out 10% of the cell, where the density is under 0.001 electrons per bohr³.", "The remaining notes are on the crystal's structure and ground state.", "The magnetic order is undecided, since the lowest states are too close to rank with confidence.", "The gap depends on the order: in r²SCAN+U+rVV10 and on the same k-points, another state, with opposed spins and no net moment, has a gap that is 0.11 eV wider."]}, "run_times": {"this_property": ["Our DFT code, r²SCAN+U+rVV10 single point with Bader charges (9 atoms, 180 k-points, spin-polarised): 42 s on 16 vCPUs (Intel Xeon)."]}}